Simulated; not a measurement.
{"formula": "Rb2CaZn2O4", "space_group": "C2/m", "property": "Bader charges", "method": {"name": "r²SCAN, with Bader's analysis of the density", "program": "our DFT code", "known_error": "In our tests on over 100 crystals, our DFT code's and VASP's mean charges of an element differed by 0.01 e in the median, and by about 0.3 e at most, in perchlorates, where our DFT code's match a calculation with all the electrons."}, "notes": ["Sites are numbered by element in the order of the structure's list, and are given only where an element's atoms differ by 0.05 e or more.", "A Bader charge is not an oxidation state: in a salt it's usually smaller, and in an alloy it also counts how the atoms share the space.", "Our own script averages the atoms' charges, and gives any maximum of the density on a bond between two like atoms of a non-metal or metalloid to those atoms.", "The remaining notes are on the crystal's structure and ground state.", "The gap in r²SCAN is typically 20 to 30% too narrow, by our tests."], "values": {"mean_charges_e": {"Rb": 0.83, "Ca": 1.54, "Zn": 1.16, "O": -1.38}, "charges_of_unlike_sites_e": {"O1": -1.35, "O2": -1.41}, "mean_basin_volumes_Å3": {"Rb": 24.2, "Ca": 11.6, "Zn": 10.8, "O": 16.1}}, "structure": {"cell": {"a": 13.419, "b": 3.479, "c": 6.605, "beta": 108.72}, "sites": [["Rb", "4i", 0.1261, 0, 0.5274], ["Ca", "2a", 0, 0, 0], ["Zn", "4i", 0.3293, 0, 0.0259], ["O", "4i", 0.2033, 0, 0.1392], ["O", "4i", 0.4705, 0, 0.2124]], "relaxed_in": "r²SCAN", "starting_structure": "a calculated one from the Alexandria database"}, "ground_state": {"method": "r²SCAN", "program": "our DFT code", "energy_above_hull_meV_per_atom": 33, "magnetic_order": "none"}, "run_times": {"this_property": ["Our DFT code, r²SCAN single point with Bader charges (9 atoms, 288 k-points): 24 s on 4 vCPUs (Intel Xeon)."]}}